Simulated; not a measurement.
{"formula": "FeOF3", "space_group": "P-1", "property": "lattice thermal conductivity", "of": {"temperature_K": 600}, "method": {"name": "the phonons' Boltzmann equation by relaxation times, with three-phonon and isotope scattering but none by spins, and wave-like tunnelling between branches, on forces from r²SCAN+U+rVV10", "program": "The DFT code and phono3py 4.13, with our own scripts for the force constants", "known_error": "In our tests near 300 K, some in PBEsol, crystals that were too anharmonic for this method or had imaginary modes came out at 0.3 to 4 times the measured value."}, "notes": ["The crystal is taken as perfectly ordered, and any mixing of its elements on one kind of site, as in a solid solution, would usually lower the conductivity, and greatly if their masses differ widely.", "The forces are those of the antiferromagnetic state that was calculated, at 0 K. Heat that the spins carry is left out, and so is their scattering of phonons. That scattering would lower the lattice's part, above all where the spins are disordered. In our test at 300 K, MnF₂, MnO and MnTe, and NiO and Fe₂O₃ with a U, came out at 0.7 to 1.4 times their measured conductivities, but Cr₂O₃ at 3.4 times.", "An element's sites are numbered in the order in which the structure lists them.", "Wavevectors q are in the reciprocal axes of the conventional cell.", "The remaining notes are on the crystal's structure and ground state.", "In our tests on five chlorides and bromides, the gap in r²SCAN with a U was up to 1.5 eV too narrow. We have tested no fluoride, whose gap may be several eV too narrow.", "r²SCAN+U+rVV10 can choose the wrong magnetic order, or give one to a crystal that really has none."], "caution": "Some of these results are doubtful; see the notes after them.", "values": {"conductivity_W_per_m_K": null}, "structure": {"cell": {"a": 3.848, "b": 6.019, "c": 6.687, "alpha": 104.13, "beta": 90.23, "gamma": 90.03}, "sites": [["Fe", "2i", -0.0002, 0.2508, -0.0013], ["O", "2i", 0.496, 0.102, 0.536], ["F", "2i", 0.001, 0.0525, 0.1903], ["F", "2i", 0.0015, 0.5514, 0.1928], ["F", "2i", 0.5001, 0.7487, 0.9981]], "relaxed_in": "r²SCAN+U+rVV10 (U = 2.5 eV on Fe)", "starting_structure": "a calculated one from the Alexandria database"}, "ground_state": {"method": "r²SCAN+U+rVV10", "program": "dft", "energy_above_hull_meV_per_atom": 64, "magnetic_order": "antiferromagnetic"}, "notes_on_the_results": {"notes": ["The conductivity isn't settled, since the fitted force constants give imaginary phonons, among them one of 36i cm⁻¹ at q = (1/2, 0, 0) (in the Brillouin zone of P-1), with 81% of its kinetic energy on F (42% on F3 and 22% on F1) and 19% on O, so the crystal may be unstable at 0 K in this method, though the error from the fit or the k-points can be as large in a soft mode.", "With the imaginary modes simply left out, phono3py gives 2.7 W/(m K) at 600 K, as a mean over directions, with principal values from 0.55 to 5.3. That is by relaxation times and tunnelling, and without four-phonon scattering. It may be far off, and counts as no value. In our test in DFT, five real crystals with modes of up to 110i cm⁻¹ came out at 0.3 to 1.9 times their measured conductivities.", "In its harmonic spectrum, by frozen waves, a mode at Γ or on the zone's boundary is too soft, beside the calculation's noise, to be sure of its frequency or that it's real.", "The remaining notes are on the crystal's structure and ground state.", "The crystal's structure is within 0.1 Å of space group P2/m.", "The crystal holds O₂ or O₃ units that are hardly reduced. They gain from oxygen's fitted energy without having reacted, so it looks more stable than it is."]}, "run_times": {"this_property": ["Drawing of randomly displaced supercells: 2 s on 4 vCPUs (AMD EPYC).", "r²SCAN+U+rVV10 single point, 74 runs (spin-polarised): from 19 s (60 atoms, 2×2×2 k-mesh) to 2.4 min (100 atoms, 9 k-points) on 16 vCPUs (AMD EPYC), summing to 60 min.", "PBEsol+U single point (20 atoms, 36 k-points, spin-polarised): 15 s on 4 vCPUs (AMD EPYC).", "PBEsol+U single point (20 atoms, 144 k-points, spin-polarised): 24 s on 16 vCPUs (AMD EPYC).", "PBEsol+U relaxation, 3 runs (20 atoms, spin-polarised): from 12 s (48 k-points, 2 steps) to 54 s (64 k-points, 12 steps) on 16 vCPUs (AMD EPYC), summing to 89 s.", "PBEsol+U single point with band energies, 2 runs (20 atoms, 120 k-points, spin-polarised): 26 s (bands at 68 k-points) and 37 s (bands at 203 k-points) on 16 vCPUs (AMD EPYC).", "PBEsol+U DFPT permittivity and Born charges with their ground state (20 atoms, 120 k-points, further k-points of its own for the field's response, spin-polarised): 89 s on 16 vCPUs (AMD EPYC).", "phono3py, harmonic phonons, after a fit of force constants to given forces (10 atoms, 819 q-points): 1.9 min on 16 vCPUs (AMD EPYC).", "phono3py, phonon Boltzmann transport by relaxation times with three-phonon scattering, after a fit of force constants to given forces (10 atoms, 819 q-points): 7.4 min on 16 vCPUs (AMD EPYC).", "Together these used 20 vCPU-hours."]}}